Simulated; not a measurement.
{"formula": "Zr3Mn8Al", "space_group": "P3m1", "property": "orbital make-up of the electronic states", "method": {"name": "r²SCAN, with Löwdin's projections of the states", "program": "our DFT code", "known_error": "In our tests on 61 crystals, our DFT code and VASP agreed within 0.05 eV on a centre and 1 point on a share nine times in ten, but another choice of orbitals often changes a share by 10 to 60% of itself, and typically moves a centre by 0.1 eV, or by 0.3 for an early metal's d and 0.7 for a metal's p."}, "notes": ["Our DFT code projects the states on free atoms' orbitals, made orthogonal by Löwdin's method, and our own script averages over energy, so counts and shares are approximate.", "A shell's centre is the mean energy of the middle 80% of its filled states, over all its element's atoms, and its marks are the means around their 10% and 90% points. Its count includes its share of the bonds, so a formally empty shell has one too.", "Energies are from the Fermi level, and states are counted down to −12 eV, or −17 for Zr 4d and Al 3p. A shell may have gaps between its marks, so its centre is a mean and needn't be a level. Weight in a distant band can pull a mark far out, and the centre too.", "Densities of states are of both spins, and are converged to about 5%, except beside narrow peaks and in dips. Those at the Fermi level are averaged over about 0.1 eV, so beside a steep edge they take in its tail.", "The rest of the states lies in shells that aren't named, such as most elements' outer s, or in no orbital, as between the atoms. Most metals' empty p shells aren't projected on, so their neighbours' counts and shares take in part of that weight.", "The remaining notes are on the crystal's structure and ground state.", "A non-collinear magnetic order, of which none was calculated, may be lower.", "r²SCAN can give a metal moments that are too large, or that the real one lacks, and can choose the wrong order.", "r²SCAN's large moments on Mn made several metals' volumes over 5% too large in our tests."], "caution": "The crystal's structure or ground state is in some doubt; see the notes after the results.", "values": {"filled_shells": {"Zr 4d": {"electrons_per_atom": 3.3, "centre_eV": -1.81, "lower_mark_eV": -4.2, "upper_mark_eV": -0.3}, "Mn 3d": {"electrons_per_atom": 5.7, "centre_eV": -2.79, "lower_mark_eV": -4.0, "upper_mark_eV": -0.8}, "Al 3p": {"electrons_per_atom": 2.7, "centre_eV": -2.91, "lower_mark_eV": -5.3, "upper_mark_eV": -0.7}}, "states_at_the_fermi_level_per_eV_per_atom": 0.66, "mean_states_per_eV_per_atom_in_ranges_from_the_fermi_level": {"−1.5 to 0 eV": 0.94, "−0.3 to 0 eV": 0.85, "0 to 0.3 eV": 0.61, "0 to 1.5 eV": 0.99}, "shares_at_the_fermi_level_percent": {"Mn 3d": 52, "Zr 4d": 26, "Al 3p": 3, "the rest": 18}, "states_at_the_fermi_level_per_eV_per_atom_of_its_element": {"Zr 4d": 0.69, "Mn 3d": 0.51, "Al 3p": 0.26}}, "structure": {"cell": {"a": 5.165, "c": 8.228}, "sites": [["Zr", "1a", 0, 0, 0], ["Zr", "1a", 0, 0, 0.363], ["Zr", "1b", "1/3", "2/3", 0.5154], ["Mn", "1c", "2/3", "1/3", 0.4338], ["Mn", "1c", "2/3", "1/3", 0.9352], ["Mn", "3d", 0.4954, 0.5046, 0.1846], ["Mn", "3d", 0.8377, 0.1623, 0.6894], ["Al", "1b", "1/3", "2/3", 0.8782]], "relaxed_in": "r²SCAN", "starting_structure": "a calculated one from the Materials Project"}, "ground_state": {"method": "r²SCAN", "program": "our DFT code", "energy_above_hull_meV_per_atom": 38, "magnetic_order": "antiferromagnetic"}, "notes_on_the_results": {"notes": ["Within 1.5 eV of the Fermi level the density of states, per eV and atom and averaged over about 0.1 eV, is highest (1.31) at +1.20 eV. Within 1.5 eV of the Fermi level it is lowest (0.61) at +0.05 eV.", "The remaining notes are on the crystal's structure and ground state.", "In its magnetic order, a distortion strains the crystal by up to 1.3% and shifts atoms by up to 0.07 Å, which is averaged out in the structure that is given."]}, "run_times": {"this_property": ["Our DFT code, r²SCAN single point with density of states (24 atoms, 140 k-points, 832-point k-mesh for the density of states, spin-polarised): 9.4 min on 16 vCPUs (AMD EPYC)."]}}